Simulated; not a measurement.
{"formula": "AgCl", "space_group": "Fm-3m", "property": "the elastic constants, and the bulk, shear and Young's moduli", "method": {"name": "small strains, starting from the crystal as relaxed in vdW-DF-cx", "program": "VASP 6.6.1", "run_in": "vdW-DF-cx", "as_run": ["VASP strained the relaxed crystal, in vdW-DF-cx."], "in_general": "The cell is strained slightly along each independent direction, its atoms are relaxed, and the elastic constants are read from the stresses, in the ground state's own method and magnetic order. The moduli are Hill's means for a dense polycrystal at 0 K. They say how a perfect crystal gives at first, and nothing of when it yields or breaks. Our DFT code, VASP or ABINIT gives the forces and stresses, and our own scripts fit the constants to them. Outside our DFT code they also relax the atoms, and they correct VASP's stress for its cutoff."}, "notes": ["VASP strained the relaxed crystal, in vdW-DF-cx."], "caution": "Some of these results are doubtful; see the notes after them.", "values": {"bulk_modulus_in_GPa": 54, "shear_modulus_in_GPa": 7, "Young's_modulus_in_GPa": 21}, "structure": {"cell": {"a": 5.481}, "sites": [["Ag", "4a", 0, 0, 0], ["Cl", "4b", 0.5, 0.5, 0.5]], "relaxed_in": "vdW-DF-cx", "starting_structure": "a measured one from the Crystallography Open Database"}, "notes_on_the_results": {"notes": ["Elastic constants in GPa (atoms relaxed under strains of about 1%): C₁₁ = 77.2, C₁₂ = 41.6, C₄₄ = 3.7.", "A polycrystal, by Hill's mean: bulk modulus 53.5 GPa, shear modulus 7.4 GPa, Young's modulus 21.1 GPa, Poisson's ratio 0.43. The crystal is so anisotropic that the mean is only a rough guide, since Reuss's and Voigt's bounds put the shear modulus between 5.4 and 9.3 GPa."]}, "run_times": {"this_calculation": ["The learned potential PET-OMat, finite-difference Hessian to precondition DFT's relaxation, 2 runs (2 atoms): 1 s each on 4 vCPUs (AMD EPYC).", "VASP, vdW-DF-cx relaxation in a fixed cell for the elastic constants, 2 runs (2 atoms, 11×11×11 k-mesh, 1 step): 30 to 34 s each on 16 vCPUs.", "Together these used 17 vCPU-minutes."]}}